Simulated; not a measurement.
{"formula": "BeSnAs2", "space_group": "I-42d", "property": "point defect", "of": {"defect": "Be vacancy"}, "method": {"name": "HSE06 supercell at one k-point, with the atoms held where r²SCAN left them after a search in PBEsol, and corrected for its size", "program": "VASP 6.6.1, with our DFT code for the band gap and the permittivities, our DFT code for the step to the valence-band top, and pydefect 0.10.1 for the correction", "known_error": "This sort of defect wasn't checked systematically, but donors' levels deeper than 0.1 eV were 0.3 eV from measured ones on average, and anion vacancies' 0.5 eV. Any check of this hybrid's levels against measurement, here or in the notes, used r²SCAN's step from the supercell's highest filled level to the valence-band top. None was repeated with the hybrid's own step, which is used here. That step is calculated in our DFT code, and is taken to be the same in VASP."}, "notes": ["Charges from +4 to −2 were calculated, in a supercell of 48 atoms whose images lie 10.5 Å apart. There, at one mean-value k-point, away from Γ, VASP relaxed 33 defect structures with PBEsol, and then, with r²SCAN, the best at each charge that the defect held. A relaxation stops, often at its first step in the second functional, once it is predicted to gain under 4 meV more in the first or 8 meV in the second, and that gain is counted. One that runs out of steps may have up to 50 meV left. The size correction (after Kumagai and Oba) uses a static permittivity of 13.2 to 13.3 by axis.", "The remaining notes are on the crystal's structure and ground state.", "With spin–orbit coupling a gap in r²SCAN is usually too narrow, so it needn't be nearer the real one than the gap without."], "caution": "Some of these results are doubtful; see the notes after them.", "values": {"host_band_gap_eV": 1.33, "stable_charges": [2, 1, 0, -1, -2], "transition_levels": [{"charges": "+2/+1", "above_valence_band_eV": 0.07, "below_conduction_band_eV": 1.26}, {"charges": "+1/0", "above_valence_band_eV": 0.12, "below_conduction_band_eV": 1.21}, {"charges": "0/-1", "above_valence_band_eV": 0.38, "below_conduction_band_eV": 0.96}, {"charges": "-1/-2", "above_valence_band_eV": 0.53, "below_conduction_band_eV": 0.81}]}, "structure": {"cell": {"a": 5.613, "c": 11.295}, "sites": [["Be", "4a", 0, 0, 0], ["Sn", "4b", 0, 0, 0.5], ["As", "8d", 0.1974, 0.25, 0.125]], "relaxed_in": "r²SCAN", "starting_structure": "a calculated one from the Materials Project"}, "ground_state": {"method": "r²SCAN", "program": "our DFT code", "energy_above_hull_meV_per_atom": 0, "magnetic_order": "none"}, "notes_on_the_results": {"notes": ["VASP then ran HSE06 on five of the defect's structures and on the perfect cell, with the atoms held. Those are the states that were stable in r²SCAN or might become so, and the hybrid hasn't tested any other charge. The valence-band top is the perfect cell's highest level, moved by HSE06's own step from its k-point to the true top, and the gap of 1.3 eV is HSE06's by our DFT code. These values leave out spin–orbit coupling, which narrows the ground state's gap by 0.11 eV. The step from the perfect cell's highest filled level to the valence-band top is 0.62 eV, by two HSE06 runs in our DFT code on r²SCAN's structures: the perfect supercell at its one k-point, and the crystal's own cell on a k-mesh. Having only one k-point shifts that level, usually downwards through the exact exchange, and counting the step from it cancels that error.", "As the Fermi level rises through the gap, the defect's charge goes from +2 to +1, then 0, then −1, then −2. (+2/+1) lies 0.07 eV above the valence-band top and 1.26 eV below the conduction-band bottom. (+1/0) lies 0.12 eV above the valence-band top and 1.21 eV below the conduction-band bottom. (0/−1) lies 0.38 eV above the valence-band top and 0.96 eV below the conduction-band bottom. (−1/−2) lies 0.53 eV above the valence-band top and 0.81 eV below the conduction-band bottom.", "Counting from the valence-band top, the study from r²SCAN's energies, in the same gap, has (+2/+1) at 0.02 eV; (+1/0) at 0.09 eV; (0/−1) at 0.32 eV; (−1/−2) at 0.57 eV.", "At a charge of −2, its 4 nearest As (at first 2.28 Å away) move about 0.1 Å inwards. At a charge of −1, with one unpaired electron and 53% of the atoms' spin on two As, its 4 nearest As (at first 2.28 Å away) move about 0.05 Å inwards. At a charge of 0, one As atom nearby moves 1.6 Å towards the site, and then has 3 As at 2.53 to 2.71 Å and 1 Sn at 3.03 Å. At a charge of +1, with one unpaired electron and 44% of the atoms' spin on two Sn, one As atom nearby moves 2.1 Å, into the empty site, and then has 3 As at 2.49 Å. At a charge of +2, one As atom nearby moves 2.1 Å, into the empty site, and then has 3 As at 2.48 Å.", "At a charge of 0 or above, the vacancy's holes can bond the anions around it in many ways. So further starting structures brought those anions together, or moved one towards the empty site. The most promising new structures, if any, were also relaxed in r²SCAN, and count where it finds them clearly lower. A still lower one isn't ruled out. That near the valence-band top, and at so high a charge, (+2/+1) may not lie in the gap at all, given the error of the correction for the cell's size.", "At a charge of +1 and +2 it has in effect become As on Be's site beside a vacancy of As. No barrier to that change was calculated, so a plain vacancy may persist, with other levels. Only the nearest neighbours are listed, so longer bonds may be left out.", "The charges +1 and −1 are stable by 0.08 eV at most, which is within this method's error, so they may not all be stable.", "The remaining notes are on the crystal's structure and ground state.", "At its size, the gap in r²SCAN is typically 20 to 40% too narrow, by our tests, and can be under half the real one."]}, "run_times": {"this_property": ["Our DFT code, r²SCAN single point (8 atoms, 75 k-points): 9 s on 4 vCPUs (Intel Xeon Platinum 8375C).", "Our DFT code, HSE06 single point with band energies, 2 runs (8 atoms, 75 k-points, bands at 1 k-point): 29 s each on 16 vCPUs.", "Our DFT code, r²SCAN single point with band energies (8 atoms, 5×5×5 k-mesh, bands at 4 k-points): 6 s on 4 vCPUs (AMD EPYC).", "Our DFT code, r²SCAN DFPT Γ-point phonons, permittivity and Born charges with their ground state (8 atoms, 147 k-points, 8×8×8 k-mesh for the density and further k-points of its own for the field's response): 5.8 min on 4 vCPUs (Intel Xeon Platinum 8375C).", "pydefect, finite-size charge corrections, 37 runs: 1 to 3 s each on 4 vCPUs, summing to 78 s.", "Our DFT code, HSE06 single point of the perfect supercell for the step to the valence-band top (48 atoms, 1 k-point): 18 s on 16 vCPUs (Intel Xeon).", "Our DFT code, HSE06 single point with band edges for the step to the valence-band top (8 atoms, 125 k-points): 18 s on 16 vCPUs (Intel Xeon).", "Its runs, timed or not, include those on the perfect crystal, and the semilocal search for the defect's structures."]}}